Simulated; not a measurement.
{"material": "amorphous SiO₂/largely crystalline HfO₂ with an oxide layer of 75% Ac and 25% Pb", "family": "dipole layers between amorphous silica and largely crystalline hafnia", "design": {"dopant": "Pb", "codopant": "Ac", "share": 75}, "added_cations_1e14_per_cm2": {"Ac": 5.44, "Pb": 1.81}, "method": "Learned potentials made this structure. NEP89 quenched the two films, and PET-MAD relaxed them, and then, with every mass set to 25 u, melted the middle of the stack at 5000 K, held it at 3200 K for 4.5 ps, cooled it to 1400 K in 9 ps and then to 100 K, and relaxed it. r²SCAN at 500 eV (PAW, Γ point, dipole correction) then relaxed it for up to 12 steps, towards 0.12 eV/Å. Atoms tagged 0 stayed where the potentials put them, and those tagged 2 moved as one body. The undoped stacks' and crystalline oxides' values were calculated beforehand in the DFT code, with the same PAW files. A threshold shift is the vacuum step of a blank, which is the same stack with a layer of HfO₂, less this stack's.", "check_against_measurements": "This method missed its check: for six elements, differences between mean shifts were 0.32 V off, where 0.25 was allowed and predicting no change gives 0.44. That supports a large change's direction, and not its size. The other quantities are unchecked. No measured shift was compared for Ac. No measured shift was compared for Pb.", "limits": "There is no silicon channel, gate metal or fixed charge, and the layer was put at the interface by hand. The potentials have no explicit long-range electrostatics. PET-MAD's energies favour large dipoles more than r²SCAN's do, so it probably exaggerates differences between layers. The slab's free faces can set its gap. The melt's height is fixed by an assumed volume for each oxide, which the added thickness mostly repeats.", "note": "This is one small glass. Its step scatters from glass to glass by 0.6 to 1.2 V, depending on the layer, so only the mean of many is a prediction. A state's shares are as the DFT code divides it among the atoms, and another division would give other shares.", "zero_of_the_shifts": "The blank only adds HfO₂ to HfO₂, which should shift nothing, yet its vacuum step lies 0.26 ± 0.05 V from that of the stack with no layer, for an unknown cause. So the zero of these shifts is unsure by about that much, and those from the blank were mostly more negative than the measured ones.", "threshold_shift_of_all_cells_V": {"mean": -0.815, "standard_error": 0.072, "cells": 127, "mean_from_the_stack_with_no_layer": -0.549}, "r2SCAN": {"vacuum_step_hafnia_less_silica_eV": -0.96, "slab_gap_eV": 4.155, "highest_filled_state_shares": {"O": 0.76, "Si": 0.02, "Hf": 0.02, "Ac": 0.02, "Pb": 0.19}, "lowest_empty_state_shares": {"O": 0.43, "Si": 0.0, "Hf": 0.56, "Ac": 0.01, "Pb": 0.0}, "threshold_shift_V": -0.984, "largest_force_left_eV_per_angstrom": 0.096, "dopants": {"Ac": {"effective_coordination_number": 5.61, "oxygen_bond_angstrom": 2.545, "share_of_its_oxygens_on_Si": 0.46, "share_of_its_oxygens_on_Hf": 0.54}, "Pb": {"effective_coordination_number": 3.25, "oxygen_bond_angstrom": 2.338, "share_of_its_oxygens_on_Si": 0.71, "share_of_its_oxygens_on_Hf": 0.29}}, "Si_O_Si_bridges": 42, "oxygens_on_one_Si": 12, "O_O_bonds": 0}, "structure_from_the_learned_potentials": {"cell_angstrom": [10.5, 10.5, 30.0], "elements": "O O O O O Si Si O Si Si Si Si O O O O O O Si O O O Si O Si Si O Si Si O O O O O O Si O O O O Si O O O O Si Si Si O O O Si Si Si O O O O O O O Si O O O Si O O Si Si O O Hf Hf O Hf Hf O Hf O O O O O Hf O O O O Hf O O Hf Hf Hf Hf Hf O Hf O O Hf Hf O O O O O O O O Hf O O Hf O Hf O O O O O Hf O O Hf O O O O O Hf O O O O Hf O Hf O O O Hf O Ac Ac O O Ac Ac O O Pb O O O O O O Ac Pb O Ac", "tags": "1110001010101101001111000100110001011100111010110101001111011100011100002121211222111211111221211111222121112222222222212111111221222111211212221111111111111111111", "positions_angstrom": [[6.976, 0.698, 9.279], [1.391, 7.797, 9.991], [9.157, 4.162, 21.092], [3.056, 2.138, 5.358], [9.836, 2.84, 7.651], [6.588, 8.017, 8.607], [8.727, 6.755, 13.741], [6.633, 6.939, 7.403], [2.854, 8.248, 9.43], [5.746, 5.693, 6.915], [5.022, 2.966, 14.518], [9.728, 3.36, 6.096], [8.801, 10.018, 10.67], [8.501, 10.117, 13.483], [7.892, 8.933, 8.453], [3.499, 2.963, 13.801], [4.562, 0.267, 6.525], [6.863, 2.815, 7.591], [8.064, 6.935, 10.796], [1.311, 4.509, 13.834], [5.0, 3.53, 16.072], [6.671, 7.316, 10.059], [1.737, 2.535, 6.191], [1.404, 1.349, 7.268], [3.181, 6.99, 6.771], [0.285, 6.616, 9.855], [0.522, 5.616, 8.6], [4.098, 9.515, 7.392], [8.602, 0.376, 12.049], [5.93, 9.224, 12.079], [2.936, 9.624, 8.543], [5.341, 8.984, 8.281], [10.031, 4.957, 6.221], [3.436, 9.831, 12.962], [1.696, 6.51, 6.37], [0.338, 2.166, 11.304], [3.737, 8.482, 10.768], [0.054, 5.229, 16.126], [3.284, 7.019, 8.405], [5.412, 4.876, 8.277], [2.429, 3.81, 12.866], [0.554, 1.707, 9.772], [5.801, 4.138, 13.719], [1.871, 3.975, 6.96], [1.722, 2.612, 12.004], [6.883, 3.196, 5.996], [1.498, 4.789, 15.481], [9.493, 4.865, 11.765], [3.531, 8.483, 6.269], [0.287, 5.77, 11.262], [0.426, 2.668, 5.236], [4.452, 9.696, 11.708], [5.512, 3.273, 8.391], [0.095, 1.511, 8.223], [9.341, 7.348, 9.875], [8.068, 7.403, 12.344], [2.643, 5.945, 15.527], [9.16, 5.22, 13.302], [6.562, 4.777, 5.866], [3.094, 4.999, 12.046], [7.286, 1.355, 11.758], [8.316, 10.299, 9.135], [9.449, 0.382, 8.125], [4.343, 6.039, 6.191], [8.344, 2.953, 5.388], [6.165, 1.34, 10.529], [5.679, 2.814, 9.954], [4.753, 0.604, 10.878], [0.892, 5.282, 7.061], [4.426, 1.811, 6.149], [4.299, 2.592, 7.572], [5.72, 2.302, 5.301], [7.368, 1.841, 24.334], [5.529, 5.447, 19.26], [2.115, 0.698, 24.754], [0.334, 8.074, 20.496], [3.867, 1.848, 24.334], [6.216, 6.726, 17.678], [10.0, 9.608, 14.968], [2.112, 5.951, 24.762], [0.364, 3.101, 22.755], [9.115, 8.391, 24.703], [5.609, 1.998, 19.996], [8.126, 1.31, 17.749], [3.945, 2.924, 20.666], [5.62, 0.697, 24.757], [5.622, 4.362, 21.109], [2.121, 9.476, 20.998], [7.674, 6.736, 14.955], [0.305, 2.968, 20.527], [5.359, 9.676, 16.707], [0.362, 5.626, 22.947], [3.863, 7.101, 24.332], [2.078, 0.199, 19.129], [9.116, 9.759, 23.225], [7.405, 3.15, 20.587], [7.407, 8.34, 20.738], [5.57, 9.388, 21.178], [9.083, 0.223, 19.132], [7.105, 4.214, 18.885], [9.113, 5.949, 24.764], [0.364, 1.844, 24.335], [5.616, 9.762, 23.229], [2.082, 6.92, 20.948], [5.615, 5.953, 24.761], [2.947, 0.87, 17.481], [8.851, 1.735, 20.437], [5.857, 7.056, 20.39], [7.367, 0.376, 22.936], [5.614, 3.139, 24.709], [9.116, 3.136, 24.717], [2.114, 9.765, 23.225], [2.112, 8.392, 24.697], [0.364, 8.352, 22.744], [7.366, 7.098, 24.334], [0.364, 0.379, 22.939], [9.114, 4.508, 23.242], [7.374, 3.099, 22.756], [5.611, 8.394, 24.703], [0.335, 9.511, 19.044], [3.866, 8.353, 22.745], [3.824, 6.787, 18.989], [2.119, 5.558, 19.449], [2.085, 4.22, 21.089], [0.769, 6.892, 18.8], [5.51, 8.576, 18.217], [3.869, 4.21, 19.083], [7.37, 8.348, 22.747], [3.864, 5.625, 22.948], [0.101, 0.974, 15.446], [3.868, 0.379, 22.941], [5.615, 4.513, 23.239], [2.117, 3.139, 24.709], [0.291, 1.479, 18.89], [2.352, 1.728, 20.403], [8.965, 7.226, 20.036], [0.363, 7.1, 24.331], [0.602, 4.148, 18.974], [3.79, 8.186, 20.703], [9.114, 0.692, 24.755], [3.865, 9.434, 19.092], [7.367, 5.625, 22.948], [2.112, 4.512, 23.238], [3.867, 3.101, 22.752], [10.096, 2.793, 16.918], [5.646, 1.526, 17.47], [9.275, 8.964, 16.622], [10.102, 1.043, 12.204], [2.541, 0.844, 15.092], [5.266, 5.919, 15.499], [8.189, 5.305, 10.879], [10.043, 7.65, 14.042], [6.31, 9.379, 14.188], [7.244, 9.357, 18.945], [4.549, 6.988, 13.584], [9.102, 9.585, 21.044], [1.789, 3.31, 16.085], [5.35, 1.402, 14.756], [9.767, 3.362, 11.375], [2.228, 7.46, 13.412], [5.244, 5.518, 11.891], [1.465, 9.217, 14.862], [9.225, 6.816, 17.479]]}, "structure_after_r2SCAN": {"cell_angstrom": [10.5, 10.5, 30.0], "elements": "O O O O O Si Si O Si Si Si Si O O O O O O Si O O O Si O Si Si O Si Si O O O O O O Si O O O O Si O O O O Si Si Si O O O Si Si Si O O O O O O O Si O O O Si O O Si Si O O Hf Hf O Hf Hf O Hf O O O O O Hf O O O O Hf O O Hf Hf Hf Hf Hf O Hf O O Hf Hf O O O O O O O O Hf O O Hf O Hf O O O O O Hf O O Hf O O O O O Hf O O O O Hf O Hf O O O Hf O Ac Ac O O Ac Ac O O Pb O O O O O O Ac Pb O Ac", "tags": "1110001010101101001111000100110001011100111010110101001111011100011100002121211222111211111221211111222121112222222222212111111221222111211212221111111111111111111", "positions_angstrom": [[6.969, 0.695, 9.261], [1.389, 7.822, 9.96], [9.083, 3.959, 20.91], [3.056, 2.138, 5.358], [9.836, 2.84, 7.651], [6.588, 8.017, 8.607], [8.761, 6.529, 13.681], [6.633, 6.939, 7.403], [2.862, 8.248, 9.422], [5.746, 5.693, 6.915], [5.172, 2.684, 14.286], [9.728, 3.36, 6.096], [8.796, 10.008, 10.654], [8.5, 10.021, 13.439], [7.892, 8.933, 8.453], [3.617, 2.763, 13.643], [4.562, 0.267, 6.525], [6.863, 2.815, 7.591], [8.066, 6.855, 10.764], [1.478, 4.432, 13.645], [5.138, 3.234, 15.845], [6.684, 7.267, 10.029], [1.737, 2.535, 6.191], [1.404, 1.349, 7.268], [3.181, 6.99, 6.771], [0.291, 6.636, 9.843], [0.522, 5.616, 8.6], [4.098, 9.515, 7.392], [8.565, 0.339, 12.044], [6.028, 9.206, 11.939], [2.936, 9.624, 8.543], [5.341, 8.984, 8.281], [10.031, 4.957, 6.221], [3.566, 9.681, 12.964], [1.696, 6.51, 6.37], [0.371, 2.056, 11.264], [3.77, 8.444, 10.728], [0.122, 5.057, 15.927], [3.284, 7.019, 8.405], [5.412, 4.876, 8.277], [2.552, 3.613, 12.714], [0.615, 1.57, 9.747], [5.958, 3.844, 13.484], [1.871, 3.975, 6.96], [1.764, 2.38, 11.984], [6.883, 3.196, 5.996], [1.579, 4.616, 15.32], [9.568, 4.784, 11.626], [3.531, 8.483, 6.269], [0.343, 5.773, 11.232], [0.426, 2.668, 5.236], [4.517, 9.632, 11.666], [5.512, 3.273, 8.391], [0.095, 1.511, 8.223], [9.351, 7.368, 9.899], [8.008, 7.199, 12.342], [2.734, 5.758, 15.425], [9.209, 5.024, 13.171], [6.562, 4.777, 5.866], [3.19, 4.695, 11.743], [7.273, 1.34, 11.742], [8.313, 10.3, 9.132], [9.449, 0.382, 8.125], [4.343, 6.039, 6.191], [8.344, 2.953, 5.388], [6.152, 1.314, 10.523], [5.666, 2.792, 9.942], [4.739, 0.573, 10.858], [0.892, 5.282, 7.061], [4.426, 1.811, 6.149], [4.299, 2.592, 7.572], [5.72, 2.302, 5.301], [7.29, 1.639, 24.136], [5.466, 5.255, 19.082], [2.037, 0.495, 24.556], [0.262, 7.881, 20.289], [3.789, 1.646, 24.136], [6.143, 6.508, 17.5], [10.029, 9.445, 14.88], [2.034, 5.749, 24.564], [0.286, 2.899, 22.557], [9.037, 8.188, 24.505], [5.539, 1.807, 19.836], [8.135, 1.112, 17.489], [3.874, 2.739, 20.463], [5.541, 0.495, 24.559], [5.54, 4.181, 20.923], [2.057, 9.288, 20.83], [7.768, 6.405, 14.935], [0.235, 2.763, 20.316], [5.174, 9.403, 16.455], [0.284, 5.424, 22.749], [3.784, 6.899, 24.134], [2.031, 0.027, 18.977], [9.037, 9.556, 23.027], [7.339, 2.953, 20.394], [7.314, 8.214, 20.517], [5.485, 9.217, 20.998], [9.049, 0.006, 18.861], [7.031, 4.012, 18.694], [9.034, 5.747, 24.567], [0.286, 1.642, 24.137], [5.538, 9.56, 23.031], [2.013, 6.729, 20.771], [5.536, 5.751, 24.563], [2.979, 0.752, 17.416], [8.751, 1.545, 20.167], [5.793, 6.879, 20.203], [7.289, 0.174, 22.739], [5.536, 2.937, 24.511], [9.037, 2.934, 24.519], [2.036, 9.562, 23.027], [2.033, 8.19, 24.5], [0.286, 8.15, 22.547], [7.287, 6.896, 24.136], [0.286, 0.177, 22.741], [9.036, 4.306, 23.044], [7.296, 2.896, 22.558], [5.533, 8.191, 24.506], [0.309, 9.313, 18.857], [3.787, 8.151, 22.548], [3.761, 6.603, 18.816], [2.051, 5.372, 19.264], [2.012, 4.038, 20.901], [0.696, 6.694, 18.637], [5.374, 8.348, 17.985], [3.804, 4.024, 18.891], [7.291, 8.146, 22.549], [3.786, 5.423, 22.751], [0.144, 0.79, 15.314], [3.79, 0.177, 22.743], [5.536, 4.311, 23.041], [2.038, 2.936, 24.511], [0.245, 1.279, 18.714], [2.277, 1.543, 20.268], [8.87, 7.075, 19.834], [0.285, 6.898, 24.133], [0.535, 3.954, 18.79], [3.723, 7.983, 20.51], [9.035, 0.49, 24.557], [3.785, 9.23, 18.915], [7.288, 5.423, 22.75], [2.034, 4.309, 23.04], [3.788, 2.899, 22.554], [10.084, 2.633, 16.704], [5.659, 1.305, 17.314], [9.266, 8.868, 16.553], [10.037, 1.048, 12.197], [2.617, 0.651, 14.988], [5.331, 5.638, 15.292], [8.28, 5.232, 10.721], [10.029, 7.476, 13.964], [6.305, 9.19, 14.089], [7.093, 9.204, 18.712], [4.628, 6.736, 13.364], [9.018, 9.422, 20.836], [1.833, 3.118, 15.872], [5.486, 1.117, 14.507], [9.901, 3.325, 11.148], [2.278, 7.271, 13.31], [5.319, 5.278, 11.712], [1.473, 9.028, 14.748], [9.157, 6.613, 17.277]]}, "run_times": ["melt and quench of 2 cells with the learned potential PET-MAD, 64 runs (163 atoms): 2,033 to 6,212 s each on 4 vCPUs (AMD EPYC, Intel Xeon).", "r²SCAN relaxation, 128 runs (163 atoms): 341 to 1,994 s each on 16 vCPUs (AMD EPYC, Intel Xeon).", "HSE06 single point, 4 runs (163 atoms): 802 to 1,280 s each on 16 vCPUs (AMD EPYC, Intel Xeon)."]}